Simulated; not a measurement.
{"formula": "KAuH", "space_group": "C2/m", "property": "Bader charges", "method": {"name": "r²SCAN, with Bader's analysis of the density", "program": "our DFT code", "known_error": "In our tests on over 100 crystals, our DFT code's and VASP's mean charges of an element differed by 0.01 e in the median, and by about 0.3 e at most, in perchlorates, where our DFT code's match a calculation with all the electrons."}, "notes": ["A Bader charge is not an oxidation state: in a salt it's usually smaller, and in an alloy it also counts how the atoms share the space.", "Our own script averages the atoms' charges, and gives any maximum of the density on a bond between two like atoms of a non-metal or metalloid to those atoms.", "The values leave out spin–orbit coupling."], "values": {"mean_charges_e": {"K": 0.81, "Au": -0.45, "H": -0.37}, "mean_basin_volumes_Å3": {"K": 22.2, "Au": 37.5, "H": 11.5}}, "structure": {"cell": {"a": 13.034, "b": 4.376, "c": 5.055, "beta": 90.39}, "sites": [["K", "4i", 0.1337, 0, 0.2871], ["Au", "4i", 0.4291, 0, 0.1828], ["H", "4i", 0.3344, 0, 0.4077]], "relaxed_in": "r²SCAN", "starting_structure": "a calculated one from the Alexandria database"}, "ground_state": {"method": "r²SCAN", "program": "our DFT code", "energy_above_hull_meV_per_atom": 32, "magnetic_order": "none"}, "notes_on_the_results": {"notes": ["The remaining notes are on the crystal's structure and ground state.", "At its size, the gap in r²SCAN is typically 20 to 40% too narrow, by our tests, and can be under half the real one."]}, "run_times": {"this_property": ["Our DFT code, r²SCAN single point with Bader charges (6 atoms, 240 k-points): 16 s on 4 vCPUs (Intel Xeon)."]}}